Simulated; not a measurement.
{"material": "amorphous SiO₂/largely crystalline HfO₂ with an oxide layer of 50% B and 50% Ca", "family": "dipole layers between amorphous silica and largely crystalline hafnia", "design": {"dopant": "Ca", "codopant": "B", "share": 50}, "added_cations_1e14_per_cm2": {"B": 3.63, "Ca": 3.63}, "method": "Learned potentials made this structure. NEP89 quenched the two films, and PET-MAD relaxed them, and then, with every mass set to 25 u, melted the middle of the stack at 5000 K, held it at 3200 K for 4.5 ps, cooled it to 1400 K in 9 ps and then to 100 K, and relaxed it. r²SCAN at 500 eV (PAW, Γ point, dipole correction) then relaxed it for up to 12 steps, towards 0.12 eV/Å. Atoms tagged 0 stayed where the potentials put them, and those tagged 2 moved as one body. The undoped stacks' and crystalline oxides' values were calculated beforehand in the DFT code, with the same PAW files. A threshold shift is the vacuum step of a blank, which is the same stack with a layer of HfO₂, less this stack's.", "check_against_measurements": "This method missed its check: for six elements, differences between mean shifts were 0.32 V off, where 0.25 was allowed and predicting no change gives 0.44. That supports a large change's direction, and not its size. The other quantities are unchecked. No measured shift was compared for B. No measured shift was compared for Ca.", "limits": "There is no silicon channel, gate metal or fixed charge, and the layer was put at the interface by hand. The potentials have no explicit long-range electrostatics. PET-MAD's energies favour large dipoles more than r²SCAN's do, so it probably exaggerates differences between layers. The slab's free faces can set its gap. The melt's height is fixed by an assumed volume for each oxide, which the added thickness mostly repeats.", "note": "This is one small glass. Its step scatters from glass to glass by 0.6 to 1.2 V, depending on the layer, so only the mean of many is a prediction. A state's shares are as the DFT code divides it among the atoms, and another division would give other shares.", "zero_of_the_shifts": "The blank only adds HfO₂ to HfO₂, which should shift nothing, yet its vacuum step lies 0.26 ± 0.05 V from that of the stack with no layer, for an unknown cause. So the zero of these shifts is unsure by about that much, and those from the blank were mostly more negative than the measured ones.", "threshold_shift_of_all_cells_V": {"mean": -0.657, "standard_error": 0.076, "cells": 128, "mean_from_the_stack_with_no_layer": -0.392}, "r2SCAN": {"vacuum_step_hafnia_less_silica_eV": -0.207, "slab_gap_eV": 3.699, "highest_filled_state_shares": {"O": 0.92, "Si": 0.0, "Hf": 0.02, "Ca": 0.03, "B": 0.03}, "lowest_empty_state_shares": {"O": 0.66, "Si": 0.18, "Hf": 0.02, "Ca": 0.13, "B": 0.0}, "threshold_shift_V": -1.454, "largest_force_left_eV_per_angstrom": 0.117, "dopants": {"B": {"effective_coordination_number": 3.34, "oxygen_bond_angstrom": 1.43, "share_of_its_oxygens_on_Si": 0.08, "share_of_its_oxygens_on_Hf": 0.58}, "Ca": {"effective_coordination_number": 4.58, "oxygen_bond_angstrom": 2.338, "share_of_its_oxygens_on_Si": 0.26, "share_of_its_oxygens_on_Hf": 0.53}}, "Si_O_Si_bridges": 46, "oxygens_on_one_Si": 4, "O_O_bonds": 0}, "structure_from_the_learned_potentials": {"cell_angstrom": [10.5, 10.5, 29.0], "elements": "O O O O O O Si O O O O Si O Si O O O O O O Si Si O O O Si O O Si Si O O Si O O O Si Si O O O Si O Si O Si O O O O O Si Si Si O O Si Si O Si O Si O Si O O O Si O O O Si O Hf Hf O O Hf O Hf Hf O O Hf O O Hf O O O O O Hf Hf Hf O O O O O O Hf O Hf O O O Hf O Hf O Hf Hf Hf O O Hf O O O O O O Hf O O O O O O O O Hf O O O Hf Hf O O Hf Hf O O O O O O O Ca B Ca Ca O B O B O Ca B O O", "tags": "011100101001001010101011100101000010110010110100011001110010010011011101122211221122222221111111222122221222111221111121211112221121122121222111111111111111111111", "positions_angstrom": [[5.513, 0.102, 5.706], [9.708, 9.363, 12.095], [7.928, 3.25, 12.043], [6.127, 7.224, 10.645], [1.048, 9.253, 6.47], [4.401, 6.578, 8.594], [4.294, 3.639, 9.813], [0.268, 1.223, 5.665], [5.086, 0.956, 12.732], [9.171, 1.807, 7.651], [7.974, 6.078, 5.537], [4.216, 2.289, 12.447], [6.774, 4.021, 6.515], [9.333, 6.546, 8.279], [7.195, 2.62, 14.183], [2.059, 8.61, 8.783], [0.788, 6.066, 14.58], [5.366, 3.629, 8.597], [9.493, 6.593, 9.911], [2.837, 3.448, 9.157], [5.015, 7.747, 9.555], [8.251, 4.642, 6.316], [4.367, 4.974, 10.767], [10.456, 5.666, 12.077], [4.622, 3.788, 13.033], [6.03, 10.327, 8.72], [4.247, 4.987, 6.552], [6.253, 0.122, 10.307], [10.263, 1.562, 8.804], [2.266, 8.773, 10.357], [8.074, 7.434, 7.724], [4.642, 2.486, 6.298], [9.298, 1.867, 6.031], [9.106, 3.44, 5.594], [0.275, 1.198, 12.576], [2.879, 0.58, 6.205], [6.254, 0.138, 11.94], [1.023, 5.201, 13.286], [4.71, 0.629, 8.18], [7.489, 8.835, 5.61], [0.671, 3.634, 13.583], [4.408, 0.924, 6.59], [1.401, 7.595, 11.059], [1.276, 2.434, 12.684], [7.22, 0.104, 7.667], [4.09, 5.205, 12.372], [5.75, 8.758, 8.483], [9.016, 5.047, 7.705], [2.831, 7.26, 6.649], [1.491, 3.171, 11.273], [1.636, 10.117, 10.968], [1.318, 0.357, 6.586], [1.547, 7.996, 7.376], [1.42, 3.759, 9.805], [2.516, 5.385, 12.669], [1.258, 5.36, 9.772], [7.268, 7.373, 6.29], [4.265, 6.544, 6.972], [6.222, 9.099, 12.53], [5.257, 3.793, 6.984], [1.049, 0.831, 8.122], [6.144, 7.456, 12.301], [5.643, 7.14, 6.33], [7.098, 10.354, 6.055], [2.77, 1.953, 13.077], [3.882, 8.511, 10.492], [0.276, 7.023, 7.658], [0.065, 0.005, 11.452], [5.202, 5.326, 15.689], [0.155, 3.105, 9.111], [8.124, 0.929, 5.393], [0.452, 6.382, 10.706], [2.278, 10.056, 20.005], [0.472, 1.865, 23.176], [0.473, 7.12, 23.174], [5.725, 3.018, 23.598], [3.391, 2.947, 18.284], [4.138, 3.766, 16.51], [9.227, 8.27, 23.599], [9.224, 9.705, 22.071], [0.365, 0.554, 19.536], [9.174, 9.954, 19.972], [2.218, 8.268, 23.601], [7.472, 7.121, 23.179], [7.472, 0.616, 21.59], [3.972, 0.616, 21.588], [2.223, 4.454, 22.078], [5.723, 8.269, 23.607], [9.223, 5.827, 23.548], [3.404, 5.436, 17.546], [9.003, 10.019, 16.049], [0.322, 6.442, 17.505], [0.929, 4.985, 16.28], [2.414, 8.823, 18.233], [5.846, 9.054, 18.009], [9.315, 7.103, 19.631], [7.476, 3.342, 21.783], [3.973, 5.867, 21.593], [0.476, 5.858, 21.595], [0.692, 9.802, 18.008], [0.474, 3.333, 21.785], [3.972, 7.118, 23.179], [5.72, 0.578, 23.545], [2.222, 9.703, 22.069], [5.662, 5.207, 19.861], [0.473, 8.582, 21.776], [2.226, 5.825, 23.549], [5.724, 4.458, 22.073], [5.76, 1.928, 19.445], [3.901, 1.163, 19.465], [2.49, 3.852, 15.574], [5.722, 9.706, 22.075], [9.227, 4.456, 22.077], [7.591, 5.922, 19.383], [7.633, 4.632, 17.806], [9.281, 4.575, 19.833], [7.443, 0.877, 19.536], [8.406, 1.83, 16.911], [2.221, 3.015, 23.606], [7.113, 7.527, 18.308], [3.973, 3.341, 21.788], [2.276, 4.507, 19.896], [2.09, 7.21, 19.518], [3.805, 5.94, 19.459], [9.677, 4.166, 16.089], [9.222, 0.575, 23.543], [3.974, 8.589, 21.79], [0.472, 0.609, 21.591], [4.812, 6.602, 12.818], [7.385, 10.352, 17.774], [7.472, 5.868, 21.595], [6.996, 0.575, 15.407], [4.257, 7.018, 16.336], [9.223, 3.017, 23.603], [5.721, 5.827, 23.547], [3.967, 10.261, 18.03], [7.473, 1.872, 23.172], [0.377, 5.973, 19.437], [7.472, 8.59, 21.788], [2.222, 0.573, 23.541], [3.972, 1.868, 23.174], [9.188, 3.358, 17.909], [2.582, 8.014, 16.402], [5.562, 8.426, 16.125], [9.29, 1.901, 19.37], [5.612, 2.512, 15.89], [0.904, 3.753, 18.115], [7.42, 6.781, 12.957], [5.889, 9.863, 19.951], [9.248, 8.582, 17.843], [2.068, 3.294, 18.941], [8.46, 9.565, 13.954], [7.358, 4.619, 15.498], [4.432, 2.402, 10.837], [8.066, 0.468, 16.463], [4.38, 7.606, 18.39], [7.608, 2.292, 12.881], [9.877, 0.726, 10.118], [8.139, 5.296, 11.5], [6.562, 1.842, 15.197], [1.853, 2.054, 19.628], [7.583, 0.897, 12.518]]}, "structure_after_r2SCAN": {"cell_angstrom": [10.5, 10.5, 29.0], "elements": "O O O O O O Si O O O O Si O Si O O O O O O Si Si O O O Si O O Si Si O O Si O O O Si Si O O O Si O Si O Si O O O O O Si Si Si O O Si Si O Si O Si O Si O O O Si O O O Si O Hf Hf O O Hf O Hf Hf O O Hf O O Hf O O O O O Hf Hf Hf O O O O O O Hf O Hf O O O Hf O Hf O Hf Hf Hf O O Hf O O O O O O Hf O O O O O O O O Hf O O O Hf Hf O O Hf Hf O O O O O O O Ca B Ca Ca O B O B O Ca B O O", "tags": "011100101001001010101011100101000010110010110100011001110010010011011101122211221122222221111111222122221222111221111121211112221121122121222111111111111111111111", "positions_angstrom": [[5.513, 0.102, 5.706], [9.801, 9.275, 12.043], [8.085, 3.092, 12.189], [6.149, 7.18, 10.59], [1.048, 9.253, 6.47], [4.401, 6.578, 8.594], [4.297, 3.6, 9.81], [0.268, 1.223, 5.665], [5.242, 0.931, 12.708], [9.171, 1.807, 7.651], [7.974, 6.078, 5.537], [4.309, 2.208, 12.406], [6.774, 4.021, 6.515], [9.333, 6.546, 8.279], [7.508, 2.24, 14.302], [2.059, 8.61, 8.783], [0.94, 5.906, 14.684], [5.366, 3.629, 8.597], [9.525, 6.553, 9.922], [2.837, 3.448, 9.157], [5.026, 7.738, 9.55], [8.251, 4.642, 6.316], [4.405, 4.92, 10.765], [10.567, 5.63, 12.135], [4.726, 3.691, 13.002], [6.03, 10.327, 8.72], [4.247, 4.987, 6.552], [6.309, 0.103, 10.294], [10.263, 1.562, 8.804], [2.29, 8.764, 10.357], [8.074, 7.434, 7.724], [4.642, 2.486, 6.298], [9.298, 1.867, 6.031], [9.106, 3.44, 5.594], [0.323, 1.152, 12.583], [2.879, 0.58, 6.205], [6.367, 0.051, 11.928], [1.158, 5.14, 13.326], [4.71, 0.629, 8.18], [7.489, 8.835, 5.61], [0.839, 3.563, 13.621], [4.408, 0.924, 6.59], [1.444, 7.578, 11.066], [1.365, 2.355, 12.68], [7.22, 0.104, 7.667], [4.206, 5.124, 12.379], [5.75, 8.758, 8.483], [9.016, 5.047, 7.705], [2.831, 7.26, 6.649], [1.517, 3.125, 11.278], [1.673, 10.122, 10.942], [1.318, 0.357, 6.586], [1.547, 7.996, 7.376], [1.428, 3.74, 9.824], [2.643, 5.35, 12.704], [1.279, 5.34, 9.805], [7.268, 7.373, 6.29], [4.265, 6.544, 6.972], [6.23, 9.02, 12.484], [5.257, 3.793, 6.984], [1.049, 0.831, 8.122], [6.261, 7.392, 12.235], [5.643, 7.14, 6.33], [7.098, 10.354, 6.055], [2.861, 1.839, 13.013], [3.902, 8.5, 10.487], [0.276, 7.023, 7.658], [0.101, -0.023, 11.443], [5.678, 4.806, 15.717], [0.156, 3.102, 9.121], [8.124, 0.929, 5.393], [0.482, 6.371, 10.737], [2.811, 9.562, 20.119], [1.016, 1.338, 23.311], [1.016, 6.593, 23.31], [6.269, 2.491, 23.733], [3.809, 2.41, 18.295], [4.511, 3.31, 16.549], [9.77, 7.742, 23.734], [9.767, 9.178, 22.206], [0.869, 0.028, 19.667], [9.701, 9.434, 20.097], [2.761, 7.74, 23.736], [8.016, 6.594, 23.315], [8.015, 0.089, 21.725], [4.515, 0.088, 21.723], [2.766, 3.927, 22.213], [6.266, 7.742, 23.742], [9.766, 5.3, 23.683], [4.127, 4.906, 17.739], [9.417, 9.534, 16.069], [0.835, 6.093, 17.656], [1.3, 4.726, 16.311], [2.945, 8.297, 18.354], [6.404, 8.565, 18.132], [9.862, 6.577, 19.78], [8.02, 2.815, 21.918], [4.516, 5.34, 21.728], [1.019, 5.331, 21.73], [1.23, 9.296, 18.122], [1.018, 2.806, 21.921], [4.516, 6.591, 23.314], [6.263, 0.051, 23.68], [2.765, 9.176, 22.204], [6.222, 4.711, 20.027], [1.016, 8.055, 21.911], [2.769, 5.298, 23.684], [6.268, 3.931, 22.209], [6.209, 1.383, 19.618], [4.336, 0.673, 19.568], [2.876, 3.656, 15.614], [6.266, 9.179, 22.21], [9.77, 3.929, 22.212], [8.141, 5.418, 19.545], [8.142, 4.073, 18.013], [9.826, 4.05, 19.971], [7.918, 0.362, 19.694], [8.95, 1.398, 16.885], [2.764, 2.488, 23.741], [7.655, 7.015, 18.433], [4.516, 2.814, 21.924], [2.847, 3.991, 20.005], [2.633, 6.699, 19.65], [4.38, 5.474, 19.633], [10.105, 3.822, 16.227], [9.765, 0.048, 23.678], [4.517, 8.062, 21.925], [1.016, 0.081, 21.726], [5.01, 6.468, 12.821], [7.882, 9.948, 17.858], [8.015, 5.341, 21.73], [7.42, 0.144, 15.465], [4.854, 6.498, 16.503], [9.766, 2.49, 23.738], [6.264, 5.3, 23.682], [4.494, 9.754, 18.163], [8.017, 1.345, 23.307], [0.925, 5.449, 19.568], [8.015, 8.062, 21.924], [2.765, 0.046, 23.677], [4.515, 1.341, 23.309], [9.734, 2.857, 18.022], [3.134, 7.397, 16.545], [6.133, 7.922, 16.246], [9.778, 1.354, 19.413], [5.996, 2.012, 16.047], [1.402, 3.408, 18.215], [7.626, 6.826, 12.806], [6.503, 9.297, 20.076], [9.788, 8.083, 17.932], [2.554, 2.838, 19.02], [8.638, 9.191, 13.988], [7.804, 4.017, 15.776], [4.462, 2.334, 10.791], [8.556, 0.027, 16.526], [4.929, 7.144, 18.555], [7.819, 2.052, 12.957], [9.896, 0.721, 10.122], [8.286, 5.119, 11.598], [6.933, 1.392, 15.296], [2.282, 1.588, 19.693], [7.743, 0.703, 12.493]]}, "run_times": ["melt and quench of 2 cells with the learned potential PET-MAD, 64 runs (162 atoms): 2,116 to 6,489 s each on 4 vCPUs (AMD EPYC, Intel Xeon).", "r²SCAN relaxation, 128 runs (162 atoms): 113 to 1,052 s each on 16 vCPUs (AMD EPYC, Intel Xeon).", "HSE06 single point, 4 runs (162 atoms): 430 to 796 s each on 16 vCPUs (AMD EPYC, Intel Xeon)."]}